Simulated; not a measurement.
{"formula": "BaCaSn3", "space_group": "Cmce", "property": "surface energy and work function", "of": {"face": "(1 0 0)", "terminations": ["half a plane of Sn, with 2 Ca at 0.25 Å beneath it as cut", "half a plane of Sn, with Ba2Sn4 at 1.90 Å beneath it as cut"]}, "method": {"name": "r²SCAN on a slab", "program": "dft", "known_error": "In our r²SCAN tests, work functions were 0.2 eV too low on average and up to 0.7 (37 faces of 16 crystals), and five elements' mean surface energies within 21% of measurement; compounds' are untested."}, "notes": ["The surface stress is rough: in our test on one face of a metal, it went from 0.8 to 1.9 N/m with the mesh and the thickness.", "The cut leaves half of one plane on each side, and a face that ends in a whole plane can have very different values.", "The cut breaks 9.7 Ba–Sn (3.56 to 3.97 Å), 8.5 Ca–Sn (3.21 to 3.63 Å), 3.6 Sn–Sn (2.90 to 3.01 Å) and 2.4 Ba–Ca (4.19 Å) bonds per nm², for the two new faces together.", "The slab's two sides differ, so its energy and stress are their means, and any pair of numbers is in the order of the terminations.", "The slab is bare and stoichiometric. A learned potential (PET-OMat) chose its cut and starting positions, from which r²SCAN relaxed it, with its middle held. A reconstruction may have been missed, and no other thickness was tried.", "The values leave out spin–orbit coupling."], "caution": "The crystal's structure or ground state is in some doubt; see the notes after the results.", "values": {"mean_surface_energy_J_per_m2": 0.68, "work_function_eV": [3.03, 3.68], "mean_tensile_surface_stress_averaged_over_directions_N_per_m": 0.7, "outer_atoms_move_out_from_slab_middle_A": [{"Sn": 0.21}, {"Sn": -0.58}]}, "structure": {"cell": {"a": 16.049, "b": 9.536, "c": 17.355}, "sites": [["Ba", "8d", 0.2181, 0, 0], ["Ba", "8f", 0, 0.1775, 0.4143], ["Ca", "16g", 0.1342, 0.0093, 0.2288], ["Sn", "8f", 0, 0.0675, 0.0857], ["Sn", "8f", 0, 0.2204, 0.7181], ["Sn", "16g", 0.1186, 0.1876, 0.5929], ["Sn", "16g", 0.2246, 0.236, 0.3353]], "relaxed_in": "r²SCAN", "starting_structure": "a measured one from the Crystallography Open Database", "slab": {"atoms": 80, "thickness_A": 16.0, "surface_cell": {"a": 9.54, "b": 17.36, "gamma": 90.0}}}, "ground_state": {"method": "r²SCAN", "program": "dft", "energy_above_hull_meV_per_atom": 12, "magnetic_order": "none"}, "notes_on_the_results": {"notes": ["Another cut of this face gives 0.69 J/m², as the mean of its two sides.", "The remaining notes are on the crystal's structure and ground state.", "The ground state's bands, in r²SCAN, touch or overlap only slightly, and that functional can close a real gap."]}, "run_times": {"this_property": ["The learned potential PET-OMat, first guess at the structure, which DFT may not use (40 atoms): 12 s on 4 vCPUs (AMD EPYC).", "The learned potential PET-OMat, screening and relaxations of candidate slabs, 4 runs: from 1.9 min (at most 112 atoms, 1 face) to 6.9 min (at most 112 atoms, 7 faces) on 16 vCPUs, summing to 16 min.", "r²SCAN relaxation in a fixed cell, 6 runs (cell with vacuum): from 56 s (40 atoms, 16 k-points, 5 steps) to 8.6 min (80 atoms, 12 k-points, 9 steps) on 16 vCPUs (AMD EPYC), summing to 25 min.", "r²SCAN single point, 9 runs: from 56 s (40 atoms, 144 k-points) to 5.7 min (80 atoms, 24 k-points, cell with vacuum) on 16 vCPUs (AMD EPYC), summing to 28 min.", "Together these used 18 vCPU-hours.", "These runs were for 6 cuts of its faces together."]}}